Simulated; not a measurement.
{"formula": "Mn3Pd12Ge", "space_group": "P4/mmm", "property": "magnetic ground state among collinear orders", "method": {"name": "r²SCAN", "program": "dft", "known_error": "On metals of V to Ni other than oxides and halides in our tests, it told rightly whether a magnet has a net moment or is an antiferromagnet in 82 of 96, made strong magnets' net moments 14% too large on average, and gave moments to 13 of 22 that have no magnetic order. Its competing phases and elements may have used any of our builds. Put on one zero, their energies agreed within 0.13 meV per atom in nine of ten, but about one magnetic run in fifty ended in another state."}, "notes": ["The moments are spins alone, and a site's is that within a sphere whose radius is about 0.4 of its atom's shortest bond.", "A label such as Mn1 counts that element's sites, in the structure's order.", "Moments that are too large can reverse the polarisation's sign, as they do in iron.", "In our tests r²SCAN made most magnetic metals' net moments too large, a few by over half. A weak moment can be several times too large, and even a large one may not be real."], "caution": "Some of these results are doubtful; see the notes after them.", "values": {"magnetic_order": "ferromagnetic", "kind_of_order_is_decided_in_this_method": false, "net_moment_μB_per_formula_unit": 14.92, "magnetisation_T": 0.73, "site_moments_μB": {"Mn1": 4.18, "Mn2": 4.19, "Pd1": 0.29, "Pd2": 0.08, "Pd3": 0.22, "Pd4": 0.26, "Pd5": 0.13}, "spin_polarisation_at_fermi_level_percent": -27, "list_of_orders": [{"order": "parallel spins", "energy_meV_per_magnetic_atom": 0}, {"order": "spins opposed in none of the Mn1–Mn2 pairs at 3.89 Å, none of the Mn1–Mn1 pairs at 3.91 Å and all of the Mn2–Mn2 pairs at 7.76 Å", "energy_meV_per_magnetic_atom": 7.5}, {"order": "spins opposed in none of the Mn1–Mn2 pairs at 3.89 Å, 1/4 of the Mn1–Mn1 pairs at 3.91 Å and none of the Mn2–Mn2 pairs at 7.76 Å", "energy_meV_per_magnetic_atom": 13.7}, {"order": "spins opposed in all of the Mn1–Mn2 pairs at 3.89 Å, none of the Mn1–Mn1 pairs at 3.91 Å and none of the Mn2–Mn2 pairs at 7.76 Å", "energy_meV_per_magnetic_atom": 29}]}, "structure": {"cell": {"a": 3.906, "c": 15.553}, "sites": [["Mn", "1a", 0, 0, 0], ["Mn", "2g", 0, 0, 0.2504], ["Pd", "1c", 0.5, 0.5, 0], ["Pd", "1d", 0.5, 0.5, 0.5], ["Pd", "2h", 0.5, 0.5, 0.251], ["Pd", "4i", 0, 0.5, 0.1252], ["Pd", "4i", 0, 0.5, 0.3769], ["Ge", "1b", 0, 0, 0.5]], "relaxed_in": "r²SCAN", "starting_structure": "a calculated one from the Alexandria database"}, "ground_state": {"method": "r²SCAN", "program": "dft", "energy_above_hull_meV_per_atom": 29}, "notes_on_the_results": {"notes": ["By their coarse meshes of k-points, the list's energies can be several meV off.", "The polarisation is averaged over about 0.1 eV, and is negative since it favours the minority spin.", "The magnetic order is undecided, since the lowest states are too close to rank with confidence. One of them has opposed spins and no net moment, and the values are for another.", "This is the lowest state found from 14 collinear starts. The list's distances and energies, per Mn, are from rougher runs with fewer k-points, on the structure relaxed from parallel spins. With the full k-points, and relaxed only where that promised a gain, the best other state lies 3.2 meV per Mn higher. The list leaves out further states, from +43 up."]}}